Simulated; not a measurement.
{"formula": "CaAgAu2", "space_group": "P4/mmm", "property": "Bader charges", "method": {"name": "r²SCAN, with Bader's analysis of the density", "program": "our DFT code", "known_error": "In our tests on over 100 crystals, our DFT code's and VASP's mean charges of an element differed by 0.01 e in the median, and by about 0.3 e at most, in perchlorates, where our DFT code's match a calculation with all the electrons."}, "notes": ["A Bader charge is not an oxidation state: in a salt it's usually smaller, and in an alloy it also counts how the atoms share the space.", "Our own script averages the atoms' charges, and gives any maximum of the density on a bond between two like atoms of a non-metal or metalloid to those atoms.", "Electrons between the atoms, as in an electride, count as an atom's unless the density has a maximum there.", "The values leave out spin–orbit coupling."], "structure": {"cell": {"a": 3.589, "c": 6.312}, "sites": [["Ca", "1a", 0, 0, 0], ["Ag", "1b", 0, 0, 0.5], ["Au", "2h", 0.5, 0.5, 0.2738]], "relaxed_in": "r²SCAN", "starting_structure": "a calculated one from the Alexandria database"}, "values": {"mean_charges_e": {"Ca": 1.41, "Ag": 0.12, "Au": -0.77}, "mean_basin_volumes_Å3": {"Ca": 12.8, "Ag": 17.7, "Au": 25.4}}, "ground_state": {"method": "r²SCAN", "program": "our DFT code", "energy_above_hull_meV_per_atom": 81, "magnetic_order": "none"}, "run_times": {"this_property": ["Our DFT code, r²SCAN single point with Bader charges (4 atoms, 2,592 k-points): 24 s on 4 vCPUs (Intel Xeon)."]}}